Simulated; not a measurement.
{"formula": "Li3LaPu2S6", "space_group": "C2/m", "property": "relaxed structure and formation energy", "method": {"name": "r²SCAN", "program": "dft", "known_error": "On compounds of Pa to Cm in our tests, with or without rVV10, it missed over 50 measured formation enthalpies by 0.07 to 0.08 eV per atom and 147 volumes by 2.2% on average."}, "notes": ["A learned potential took the relaxation's first steps, and DFT finished it. No distortion of lower symmetry was looked for, except any that an order of spins or orbitals brings, so the crystal may be unstable against one.", "The values with spin–orbit coupling rest on a further run, with no atom moved and the spins started along c. All the others leave it out. With Pa to Cm we haven't tested the coupling's effect on the formation energy against measurement, and it can differ much between functionals and between programs.", "The hull is built from a list of measured and predicted phases of these elements, in the same method. Most of those were relaxed by a learned potential and then loosely by DFT, which in a few left the potential's cell as it was.", "In our tests the cohesive energies of Th to Cm missed by up to 1 eV per atom.", "The density takes Pu's mass number as 244.", "A label such as Li1 counts that element's sites, in the structure's order.", "Our list of phases has no other structure of this formula, so none was compared.", "A partly filled 5f shell has several states in r²SCAN, and a calculation can end in one that is up to 0.1 eV per atom above the lowest, with another gap and another ranking of the magnetic orders.", "The moments on plutonium are the spins alone, without the orbital moment, which opposes the spin and is usually as large or larger. The real moments on plutonium, and their order, may be quite different, or they may vanish. With five 5f electrons plutonium's real moment is about 1 μB at most, and with six it is zero, so a larger spin here doesn't mean a larger real moment.", "Plutonium has no stable isotope, so this crystal is radioactive.", "Its gap is called direct or indirect in the zone of the magnetic cell, which is 4 times as large as the crystal's primitive cell and folds its bands. r²SCAN puts the filled 5f levels of plutonium too high and the empty ones too low, so the real gap may be much wider than r²SCAN's.", "With spin–orbit coupling a gap in r²SCAN is usually too narrow, so it needn't be nearer the real one than the gap without.", "r²SCAN can choose the wrong magnetic order, or give one to a crystal that really has none."], "caution": "Some of these results are doubtful; see the notes after them.", "values": {"formation_energy_eV_per_atom": -1.966, "energy_above_hull_meV_per_atom": 30, "cohesive_energy_eV_per_atom": 4.71, "band_gap_eV": 0.89, "gap_is_direct": true, "least_direct_gap_eV": 0.89, "density_g_per_cm3": 5.25, "volume_Å3_per_atom": 22.15, "magnetic_order": "antiferromagnetic", "kind_of_order_is_decided_in_this_method": true, "net_moment_μB_per_formula_unit": 0.0, "formation_energy_with_spin_orbit_eV_per_atom": -1.955, "band_gap_with_spin_orbit_eV": 0.71, "dimensions_of_bonding": 3, "is_polar": false, "nearest_neighbours_Å": {"Li–S": 2.67, "Pu–S": 2.8, "La–S": 2.87}, "neighbours": {"Li1": "6 S (2 at 2.72 and 4 at 2.84 Å) [LiS₆ octahedron, angles 85 to 95°]", "Li2": "6 S (2 at 2.67, 2 at 2.81 and 2 at 2.93 Å) [LiS₆ octahedron, angles 84 to 94°]", "La": "6 S at 2.87 Å [LaS₆ octahedron, angles 87 to 93°]", "Pu": "6 S at 2.80 Å [PuS₆ octahedron]", "S1": "3 Li (1 at 2.72 and 2 at 2.93 Å), 2 Pu at 2.80 Å and 1 La at 2.87 Å", "S2": "3 Li (1 at 2.67, 1 at 2.81 and 1 at 2.84 Å), 2 Pu at 2.80 Å and 1 La at 2.87 Å"}, "shortest_distances_of_other_pairs_Å": {"Li–Pu": 3.81, "Li–La": 3.89, "Li–Li": 3.95}, "lowest_mixture_of_other_formulas": [{"formula": "Pu2S3", "space_group": "Pnma", "share_of_atoms": 0.417, "formation_energy_eV_per_atom": -2.167, "structure_is_by_analogy": true}, {"formula": "LiLaS2", "space_group": "P2_1/c", "share_of_atoms": 0.333, "formation_energy_eV_per_atom": -2.147, "structure_is_from": "Alexandria"}, {"formula": "Li2S", "space_group": "Fm-3m", "share_of_atoms": 0.25, "formation_energy_eV_per_atom": -1.511, "structure_is_from": "the Materials Project"}], "energy_above_that_mixture_meV_per_atom": 30}, "structure": {"cell": {"a": 7.04, "b": 12.237, "c": 6.587, "beta": 110.48}, "sites": [["Li", "2a", 0, 0, 0], ["Li", "4g", 0, 0.3233, 0], ["La", "2d", 0, 0.5, 0.5], ["Pu", "4h", 0, 0.166, 0.5], ["S", "4i", 0.2411, 0, 0.7542], ["S", "8j", 0.2464, 0.1709, 0.2469]], "relaxed_in": "r²SCAN", "before_relaxation": {"source": "a calculated one from the Alexandria database", "space_group": "C2/m", "cell": {"a": 6.98, "b": 12.122, "c": 6.552, "beta": 110.5}, "sites": [["Li", "2a", 0, 0, 0], ["Li", "4g", 0, 0.3245, 0], ["La", "2d", 0, 0.5, 0.5], ["Pu", "4h", 0, 0.1661, 0.5], ["S", "4i", 0.2378, 0, 0.7552], ["S", "8j", 0.2447, 0.173, 0.2485]]}}, "notes_on_the_results": {"notes": ["Through its 6 S, each Li shares edges with 6 Li, 2 La and 4 Pu, and corners with 2 La and 4 Pu. Through its 6 S, La shares edges with 6 Li and 6 Pu, and corners with 6 Li. Through its 6 S, Pu shares edges with 6 Li, 3 La and 3 Pu, and corners with 6 Li.", "The formation energy is relative to bcc Li, double hcp La, distorted δ-Pu (not its usual form, antiferromagnetic in r²SCAN, unlike the real metal) and orthorhombic S₈.", "In its magnetic order, a distortion shifts atoms by up to 0.01 Å, which is averaged out in the structure that is given.", "Its band edges weren't searched for again with spin–orbit coupling, so its gap with that may be too wide."]}, "run_times": {"relaxation_and_ground_state": ["The learned potential PET-OMat, first guess at the structure, which DFT may not use (12 atoms): 6 s on 4 vCPUs (AMD EPYC).", "r²SCAN single point, 7 runs (12 atoms, spin-polarised): from 31 s to 89 s (both of those: 48 k-points, light settings) on 4 vCPUs (Intel Xeon), summing to 5.9 min.", "r²SCAN single point, 17 runs (spin-polarised): from 11 s (24 atoms, 24 k-points, light settings) to 11 min (24 atoms, 96 k-points) on 16 vCPUs, summing to 36 min.", "r²SCAN relaxation, 2 runs (spin-polarised): 59 s (12 atoms, 80 k-points, 8 steps) and 13 min (48 atoms, 18 k-points, 5 steps) on 16 vCPUs.", "r²SCAN relaxation, 2 runs (24 atoms, 40 k-points, spin-polarised): 7.0 min (5 steps) and 13 min (6 steps) on 32 vCPUs (Intel Xeon).", "r²SCAN relaxation, with its SCF unconverged, 2 runs (24 atoms, 40 k-points, spin-polarised): 86 s to 4.3 min each on 16 vCPUs (Intel Xeon).", "r²SCAN single point with band energies, 3 runs (48 atoms, spin-polarised): from 1.9 min (16 k-points, bands at 14 k-points) to 8.9 min (48 k-points, bands at 36 k-points) on 16 vCPUs, summing to 15 min.", "r²SCAN+SOC single point with band energies (48 atoms, 16 k-points, bands at 14 k-points): 69 min on 32 vCPUs (Intel Xeon).", "Together these used 67 vCPU-hours."]}}